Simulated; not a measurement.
{"formula": "Mn2P4O13", "space_group": "C2/c", "property": "magnetic ground state among collinear orders", "method": {"name": "r²SCAN+U+rVV10 (U = 1.7 eV on Mn)", "program": "dft", "known_error": "On oxides and halides with a U in our tests, it told rightly whether a magnet has a net moment or is an antiferromagnet in 158 of 184, missed measured ordered moments by 0.3 μB on average, and gave an order to 10 of 11 that really have none. Its competing phases and elements may have used any of our builds. Put on one zero, their energies agreed within 0.13 meV per atom in nine of ten, but about one magnetic run in fifty ended in another state."}, "notes": ["The moments are spins alone, and a site's is that within a sphere whose radius is about 0.4 of its atom's shortest bond.", "A label such as O4 counts that element's sites, in the structure's order.", "In our tests on oxides, the gap in r²SCAN with a U missed measured ones by 0.5 eV on average, and was about as often too wide as too narrow."], "caution": "Some of these results are doubtful; see the notes after them.", "values": {"magnetic_order": "antiferromagnetic", "kind_of_order_is_decided_in_this_method": true, "net_moment_μB_per_formula_unit": 0.0, "site_moments_μB": {"Mn": [3.31, -3.31], "O4": [0.04, -0.04]}, "list_of_orders": [{"order": "the ground state's order (spins opposed in none of the Mn–Mn pairs at 3.62 Å, all at 4.95 Å and none at 4.98 Å)", "energy_meV_per_magnetic_atom": -1.4}, {"order": "spins opposed in none of the Mn–Mn pairs at 3.62 Å, all at 4.95 Å and all at 4.98 Å", "energy_meV_per_magnetic_atom": 0.0}, {"order": "parallel spins", "energy_meV_per_magnetic_atom": 0}, {"order": "spins opposed in all of the Mn–Mn pairs at 3.62 Å, all at 4.95 Å and none at 4.98 Å", "energy_meV_per_magnetic_atom": 0.3}]}, "structure": {"cell": {"a": 12.792, "b": 6.115, "c": 14.922, "beta": 123.52}, "sites": [["Mn", "8f", 0.1654, 0.0569, 0.0928], ["P", "8f", 0.0553, 0.2332, 0.8628], ["P", "8f", 0.1637, 0.4375, 0.6485], ["O", "4e", 0, 0.8866, 0.25], ["O", "8f", 0.0604, 0.0543, 0.9356], ["O", "8f", 0.0519, 0.4013, 0.6647], ["O", "8f", 0.1689, 0.3599, 0.8944], ["O", "8f", 0.2187, 0.0377, 0.2394], ["O", "8f", 0.1705, 0.2506, 0.5853], ["O", "8f", 0.1271, 0.3569, 0.0815]], "relaxed_in": "r²SCAN+U+rVV10 (U = 1.7 eV on Mn)", "starting_structure": "a calculated one from the Materials Project"}, "ground_state": {"method": "r²SCAN+U+rVV10", "program": "dft", "energy_above_hull_meV_per_atom": 9}, "notes_on_the_results": {"notes": ["By their coarse meshes of k-points, the list's energies can be several meV off.", "The crystal's relaxation moved far from the starting structure.", "The crystal's strongest bonds, judged by their lengths, formed layers before its relaxation, and now form a three-dimensional network.", "Spins are parallel out to 3.62 Å, and opposed in all of the Mn–Mn pairs at 4.95 Å and in none at 4.98 Å. The spins form (1 0 −1) layers 1.8 to 4.3 Å apart, two up and two down.", "This is the lowest state found from 15 collinear starts. The list's distances and energies, per Mn, are from rougher runs with fewer k-points, on the structure relaxed from parallel spins. With the full k-points, and relaxed only where that promised a gain, this state lies 1.4 meV per Mn below parallel spins. Relaxing this order promised next to no gain, so its structure is the one to which the parallel start relaxed. The list leaves out further states, from +0.5 up.", "The electrons with a U may settle in several states, and this is the lowest that a search found in this cell."]}}